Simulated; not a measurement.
{"material": "amorphous Al₀.₆Sc₀.₄O₁.₅ on GaSb", "family": "amorphous insulators on silicon, germanium and other cubic channels", "design": {"channel": "GaSb", "host": "Al", "guest": "Sc", "share": 0.4, "nitrogen": 0}, "what": "one cell of amorphous Al₀.₆Sc₀.₄O₁.₅", "formula": "Al29Sc19O72", "method": "Quenched from the melt with the learned potential PET-MAD, which also gave the vibrations, and relaxed with its cell in r²SCAN (our DFT code). The gap with vibrations is from one snapshot, so its difference from the gap at rest is noisy. A gap is at Γ. It passes over one filled level for every 20 anions, and up to as many empty ones that are spread over fewer than ten atoms. Our DFT code is version 0.2.0, and VASP is version 6.6.1, in our patched build r10. PET-MAD gives forces in two ways, as the gradient of its energy and by a quicker direct prediction, which needn't agree with it. This cell was quenched with the gradient, and the glasses in the method's own check against measurements with the direct forces. The optical permittivity is from r²SCAN in VASP.", "check_against_measurements": {"summary": "This method failed its check, against internal photoemission from one group on 12 channels and photoemission from seven groups on silicon. Between channels, a change in the insulator's conduction edge over the channel's valence edge was 0.68 eV off (root mean square), where 0.5 was allowed and predicting no change gives 0.70. A change of insulator was 0.69 eV off for electrons, against 0.64, and 0.87 for holes, against 0.92. Without silica, both were about twice as far off as predicting no change. Against internal photoemission, the conduction edges of insulators other than silica lay 0.5 eV too low on silicon, on average, and 0.5 eV too high on germanium. Barriers for holes were 0.7 eV too high on average, and Al₂O₃'s and HfO₂'s on silicon 0.9 to 2.3 eV too high. Nine of the alloy channels weren't compared, SiGe among them. The channel's gap, which the barrier for electrons subtracts, is unchecked, as are the density, the permittivity and the bonds.", "properties": {}}, "caveats": ["By our own rule, a cell is partly crystallised if its cations' strongest Bragg peak is over half a perfect crystal's. Glassy ones have 0.15 to 0.4 of it, and some lie between.", "The hybrid's gaps of these glasses can miss those of real films by about 2 eV either way. Silica's is 9.9 eV against a measured 8.9 (Afanas'ev and Stesmans, 2000)."], "quench_ps": 13.8, "partly_crystallised": false, "density_g_cm3": 3.205, "optical_permittivity_zz": 3.23, "gap_ev": {"r2scan": 4.41, "hse06": 5.537, "dielectric_dependent_pbe0": 6.864, "dielectric_dependent_pbe0_with_vibrations": 6.633}, "cations": {"Al": {"anions_around": 4.241, "median_bond_angstrom": 1.784}, "Sc": {"anions_around": 5.842, "median_bond_angstrom": 2.135}}, "largest_force_left_ev_angstrom": 0.059, "structure_from_learned_potential": {"lattice_angstrom": [[11.287, 0.0, 0.0], [0.0, 11.287, 0.0], [0.0, 0.0, 11.287]], "sites_fractional": [["O", 0.4603, 0.7184, 0.6304], ["O", 0.9574, 0.1433, 0.7581], ["O", 0.1078, 0.4031, 0.9664], ["O", 0.4173, 0.1624, 0.2204], ["O", 0.1199, 0.5761, 0.7884], ["Al", 0.6907, 0.978, 0.0285], ["Al", 0.9367, 0.6438, 0.4985], ["O", 0.3118, 0.6861, 0.8145], ["O", 0.4961, 0.2679, 0.614], ["Sc", 0.0977, 0.9501, 0.0822], ["O", 0.3352, 0.3446, 0.3676], ["O", 0.4512, 0.8296, 0.9046], ["Al", 0.5301, 0.5995, 0.7103], ["O", 0.2486, 0.5369, 0.2114], ["Al", 0.929, 0.3077, 0.1329], ["O", 0.0364, 0.9809, 0.906], ["Al", 0.0334, 0.5128, 0.6751], ["O", 0.4457, 0.9985, 0.5952], ["O", 0.1155, 0.0116, 0.6051], ["Al", 0.9046, 0.0183, 0.8295], ["Al", 0.6462, 0.0735, 0.7865], ["Sc", 0.3409, 0.3636, 0.5687], ["Al", 0.3419, 0.0349, 0.2747], ["Al", 0.7685, 0.3803, 0.9023], ["Al", 0.2262, 0.477, 0.0584], ["O", 0.1204, 0.8157, 0.2108], ["O", 0.7134, 0.0733, 0.6467], ["O", 0.6154, 0.3899, 0.9441], ["Al", 0.4135, 0.6625, 0.9402], ["O", 0.3877, 0.7186, 0.3102], ["Sc", 0.2525, 0.7187, 0.1612], ["O", 0.0251, 0.5068, 0.5197], ["O", 0.8398, 0.3067, 0.0112], ["Sc", 0.9631, 0.358, 0.4364], ["O", 0.276, 0.5268, 0.4819], ["Al", 0.7199, 0.7837, 0.3855], ["Sc", 0.1343, 0.7381, 0.8764], ["O", 0.8355, 0.2934, 0.5549], ["O", 0.0469, 0.2086, 0.1177], ["O", 0.834, 0.8751, 0.3306], ["Al", 0.1169, 0.3426, 0.8203], ["Al", 0.6092, 0.7894, 0.8642], ["Sc", 0.5266, 0.5853, 0.241], ["Sc", 0.3615, 0.9678, 0.9957], ["O", 0.7589, 0.0446, 0.8991], ["Sc", 0.1497, 0.0539, 0.7854], ["O", 0.4381, 0.6882, 0.095], ["O", 0.65, 0.2656, 0.1869], ["O", 0.9576, 0.4594, 0.1549], ["O", 0.9049, 0.9078, 0.7099], ["Al", 0.543, 0.9866, 0.4752], ["O", 0.7051, 0.8236, 0.9892], ["Sc", 0.3672, 0.8476, 0.7365], ["Al", 0.2802, 0.528, 0.7914], ["Sc", 0.4922, 0.8365, 0.2034], ["O", 0.6314, 0.7404, 0.2648], ["O", 0.3286, 0.0202, 0.7996], ["O", 0.7394, 0.04, 0.1629], ["O", 0.8357, 0.5188, 0.8801], ["O", 0.222, 0.8432, 0.9933], ["Al", 0.175, 0.2242, 0.0294], ["Al", 0.7379, 0.3546, 0.2924], ["O", 0.1726, 0.2092, 0.8712], ["Sc", 0.3973, 0.6535, 0.4714], ["O", 0.6432, 0.8694, 0.4922], ["O", 0.6961, 0.4872, 0.1923], ["O", 0.7407, 0.2926, 0.7729], ["O", 0.4199, 0.4831, 0.7136], ["O", 0.0078, 0.0148, 0.264], ["O", 0.9109, 0.9024, 0.0868], ["Sc", 0.011, 0.8267, 0.3409], ["O", 0.6393, 0.4963, 0.6644], ["O", 0.2283, 0.0778, 0.0568], ["O", 0.1011, 0.365, 0.3228], ["Al", 0.1771, 0.1193, 0.5157], ["Al", 0.8803, 0.2623, 0.6993], ["O", 0.8644, 0.6529, 0.1128], ["O", 0.5383, 0.5664, 0.4199], ["Al", 0.8728, 0.5621, 0.2398], ["O", 0.2688, 0.3246, 0.1064], ["O", 0.6265, 0.1063, 0.4152], ["O", 0.5487, 0.6384, 0.8615], ["O", 0.9203, 0.623, 0.6647], ["O", 0.8284, 0.4727, 0.3685], ["Al", 0.8429, 0.6487, 0.7939], ["Al", 0.3784, 0.3136, 0.2202], ["O", 0.7771, 0.6764, 0.4853], ["Sc", 0.9791, 0.5457, 0.0025], ["Al", 0.4101, 0.1217, 0.6876], ["Al", 0.6106, 0.388, 0.0989], ["Al", 0.0446, 0.8769, 0.6367], ["O", 0.6051, 0.9208, 0.7736], ["O", 0.4754, 0.4254, 0.1667], ["O", 0.7206, 0.7351, 0.758], ["Sc", 0.7326, 0.8823, 0.6486], ["Al", 0.2234, 0.4569, 0.3458], ["O", 0.0553, 0.2037, 0.4721], ["O", 0.333, 0.915, 0.1729], ["Al", 0.8655, 0.9768, 0.2176], ["O", 0.4727, 0.9663, 0.3363], ["O", 0.6465, 0.3501, 0.4188], ["O", 0.957, 0.658, 0.3368], ["O", 0.5207, 0.1633, 0.8043], ["O", 0.9383, 0.7228, 0.9024], ["Al", 0.8521, 0.7747, 0.0261], ["Sc", 0.5903, 0.1116, 0.2392], ["O", 0.3347, 0.5136, 0.945], ["O", 0.8758, 0.2675, 0.2783], ["O", 0.227, 0.0798, 0.3684], ["Sc", 0.6886, 0.5095, 0.4937], ["O", 0.1423, 0.6234, 0.0323], ["O", 0.9864, 0.3745, 0.7379], ["Sc", 0.6682, 0.2227, 0.5379], ["Sc", 0.5582, 0.3498, 0.768], ["Sc", 0.0799, 0.1778, 0.2972], ["O", 0.282, 0.1873, 0.6104], ["O", 0.2191, 0.3985, 0.7139], ["O", 0.5398, 0.985, 0.0782], ["O", 0.0195, 0.7847, 0.516], ["O", 0.164, 0.843, 0.7343]]}, "structure_after_r2scan": {"lattice_angstrom": [[11.261, -0.013, -0.069], [-0.013, 11.528, -0.044], [-0.069, -0.044, 11.131]], "sites_fractional": [["O", 0.4589, 0.7207, 0.634], ["O", 0.957, 0.1438, 0.7585], ["O", 0.1084, 0.4066, 0.9664], ["O", 0.4184, 0.1631, 0.2201], ["O", 0.1224, 0.5704, 0.7824], ["Al", 0.6875, 0.9775, 0.0258], ["Al", 0.9329, 0.6432, 0.4965], ["O", 0.3084, 0.6829, 0.8163], ["O", 0.507, 0.2911, 0.6044], ["Sc", 0.0997, 0.9468, 0.0869], ["O", 0.3384, 0.3437, 0.3684], ["O", 0.4479, 0.8273, 0.9033], ["Al", 0.5357, 0.6056, 0.7122], ["O", 0.2513, 0.5337, 0.2126], ["Al", 0.9372, 0.3126, 0.1324], ["O", 0.032, 0.9878, 0.9116], ["Al", 0.0257, 0.5131, 0.674], ["O", 0.446, 0.9975, 0.5948], ["O", 0.1178, 0.0099, 0.6075], ["Al", 0.9009, 0.0234, 0.8312], ["Al", 0.6421, 0.0756, 0.785], ["Sc", 0.3461, 0.3615, 0.5677], ["Al", 0.3433, 0.0373, 0.2734], ["Al", 0.7701, 0.3812, 0.8986], ["Al", 0.2282, 0.4752, 0.0579], ["O", 0.1246, 0.8153, 0.217], ["O", 0.7089, 0.0721, 0.6445], ["O", 0.6185, 0.3903, 0.9425], ["Al", 0.4128, 0.6621, 0.9416], ["O", 0.3835, 0.7195, 0.314], ["Sc", 0.2486, 0.7142, 0.1621], ["O", 0.0245, 0.5102, 0.5172], ["O", 0.8525, 0.314, 0.0043], ["Sc", 0.9667, 0.3595, 0.4364], ["O", 0.2763, 0.523, 0.4835], ["Al", 0.7182, 0.7839, 0.3856], ["Sc", 0.1314, 0.73, 0.8761], ["O", 0.8407, 0.2874, 0.5506], ["O", 0.0522, 0.2126, 0.12], ["O", 0.8314, 0.8749, 0.3313], ["Al", 0.1227, 0.344, 0.8208], ["Al", 0.606, 0.7922, 0.8646], ["Sc", 0.5201, 0.5873, 0.2396], ["Sc", 0.3602, 0.9632, 0.9959], ["O", 0.757, 0.0501, 0.9005], ["Sc", 0.1427, 0.0582, 0.7917], ["O", 0.4335, 0.6904, 0.0976], ["O", 0.6523, 0.2669, 0.1831], ["O", 0.9594, 0.4624, 0.1576], ["O", 0.9038, 0.9128, 0.7113], ["Al", 0.5462, 0.9903, 0.4764], ["O", 0.706, 0.8267, 0.9894], ["Sc", 0.3555, 0.8389, 0.7378], ["Al", 0.2836, 0.5257, 0.7897], ["Sc", 0.4875, 0.8362, 0.2099], ["O", 0.627, 0.7385, 0.2652], ["O", 0.3225, 0.0129, 0.8037], ["O", 0.7409, 0.0379, 0.1612], ["O", 0.834, 0.5181, 0.8744], ["O", 0.2166, 0.8403, 0.9926], ["Al", 0.1801, 0.2197, 0.0327], ["Al", 0.7421, 0.3547, 0.2914], ["O", 0.1728, 0.2106, 0.8731], ["Sc", 0.3934, 0.6505, 0.4749], ["O", 0.6441, 0.8725, 0.4916], ["O", 0.7003, 0.4862, 0.1925], ["O", 0.7424, 0.2957, 0.7663], ["O", 0.4248, 0.4917, 0.7121], ["O", 0.0079, 0.0151, 0.2635], ["O", 0.9154, 0.8927, 0.0929], ["Sc", 0.0064, 0.8216, 0.3393], ["O", 0.6448, 0.5049, 0.6665], ["O", 0.2286, 0.0754, 0.059], ["O", 0.1043, 0.3614, 0.3237], ["Al", 0.1803, 0.1172, 0.5189], ["Al", 0.8843, 0.2622, 0.6978], ["O", 0.8594, 0.6487, 0.1083], ["O", 0.533, 0.5653, 0.4192], ["Al", 0.8662, 0.5604, 0.2377], ["O", 0.2736, 0.324, 0.1039], ["O", 0.6261, 0.1087, 0.4136], ["O", 0.5501, 0.642, 0.8669], ["O", 0.9136, 0.6201, 0.6627], ["O", 0.8307, 0.4725, 0.3713], ["Al", 0.8345, 0.6471, 0.791], ["Al", 0.3829, 0.3125, 0.2206], ["O", 0.7728, 0.6748, 0.4812], ["Sc", 0.9761, 0.5423, 0.0017], ["Al", 0.4011, 0.1059, 0.6965], ["Al", 0.6115, 0.3895, 0.0988], ["Al", 0.0425, 0.8786, 0.6373], ["O", 0.6066, 0.9246, 0.7802], ["O", 0.4776, 0.4251, 0.1686], ["O", 0.7143, 0.7367, 0.7546], ["Sc", 0.7307, 0.8871, 0.6509], ["Al", 0.2256, 0.4529, 0.3462], ["O", 0.0608, 0.2043, 0.4765], ["O", 0.3312, 0.916, 0.1734], ["Al", 0.8655, 0.974, 0.2183], ["O", 0.4738, 0.9685, 0.336], ["O", 0.6499, 0.351, 0.4166], ["O", 0.9521, 0.6579, 0.334], ["O", 0.5165, 0.1646, 0.7947], ["O", 0.935, 0.7198, 0.8992], ["Al", 0.8515, 0.7717, 0.026], ["Sc", 0.5925, 0.114, 0.2352], ["O", 0.3365, 0.5157, 0.9468], ["O", 0.8795, 0.2714, 0.2766], ["O", 0.229, 0.081, 0.3689], ["Sc", 0.6861, 0.51, 0.4909], ["O", 0.1408, 0.6213, 0.0328], ["O", 0.9925, 0.3725, 0.7327], ["Sc", 0.6702, 0.2258, 0.5368], ["Sc", 0.5587, 0.3588, 0.7609], ["Sc", 0.08, 0.1757, 0.3001], ["O", 0.2886, 0.1838, 0.614], ["O", 0.2332, 0.3909, 0.7213], ["O", 0.5375, 0.9863, 0.0746], ["O", 0.0144, 0.7841, 0.5174], ["O", 0.1604, 0.8359, 0.7337]]}, "run_times": ["r²SCAN and HSE06 on the channel's crystal in our DFT code (8 atoms): 64 s on 16 vCPUs (AMD EPYC).", "melt and quench of the insulator on the channel with PET-MAD, 10 runs (275 atoms): 734 to 2,001 s each on 16 vCPUs (AMD EPYC, Intel Xeon).", "r²SCAN relaxation of the stack in our DFT code, 10 runs (275 atoms): 296 to 465 s each on 16 vCPUs (AMD EPYC, Intel Xeon).", "melt, quench and vibrations of the glass with PET-MAD, on its energy's gradient, 6 runs (120 atoms): 4,727 to 6,470 s each on 4 vCPUs (AMD EPYC).", "r²SCAN relaxation of the glass in our DFT code, 6 runs (120 atoms): 96 to 236 s each on 16 vCPUs (AMD EPYC, Intel Xeon).", "levels of the glass in our DFT code, once with HSE06 and twice with dielectric-dependent PBE0, 6 runs (120 atoms): 203 to 585 s each on 16 vCPUs (AMD EPYC, Intel Xeon)."]}